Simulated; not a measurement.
{"formula": "Hf2ON2", "space_group": "P1", "property": "spin–orbit splittings at the band edges", "method": {"name": "r²SCAN with spin–orbit coupling", "program": "dft", "known_error": "In our tests on 11 semiconductors with no atom heavier than tellurium, r²SCAN's split-off energies were typically 5% under the measured ones (in Carrier and Wei, arXiv:cond-mat/0403409), while its gaps are usually too narrow, and its spin splittings have had only one test against measurement (Sakano et al., arXiv:1205.3005)."}, "notes": ["The bands, and so the gap, were made self-consistent with spin–orbit coupling, with no atom moved.", "Coordinates of k are in the reciprocal axes of the conventional cell.", "The remaining notes are on the crystal's structure and ground state.", "The gap in r²SCAN is typically 20 to 30% too narrow, by our tests."], "caution": "The crystal's structure or ground state is in some doubt; see the notes after the results.", "values": {"r²SCAN_gap_without_the_coupling_eV": 2.29, "r²SCAN_gap_with_the_coupling_eV": 2.27, "valence_top_at": "zone-boundary point k = (0.5, 0.5, −0.5)", "conduction_bottom_at": "Γ", "valence_spin_splitting_meV": 0, "valence_spin_splitting_coefficient_α_eV_Å": 0.11, "conduction_spin_splitting_meV": 0, "conduction_spin_splitting_coefficient_α_eV_Å": 0.05}, "structure": {"cell": {"a": 8.661, "b": 8.711, "c": 8.717, "alpha": 109.64, "beta": 109.39, "gamma": 109.21}, "sites": [["Hf", "1a", 0, 0, 0], ["Hf", "1a", 0.0004, 0.4891, 0.4971], ["Hf", "1a", 0.0378, 0.75, 0.2847], ["Hf", "1a", 0.2128, 0.4725, 0.2613], ["Hf", "1a", 0.2459, 0.7788, 0.0293], ["Hf", "1a", 0.2477, 0.2821, 0.5332], ["Hf", "1a", 0.2816, 0.0357, 0.7491], ["Hf", "1a", 0.4582, 0.2428, 0.216], ["Hf", "1a", 0.5003, 0.4999, 0.9976], ["Hf", "1a", 0.4997, 0.9983, 0.5094], ["Hf", "1a", 0.5442, 0.762, 0.7849], ["Hf", "1a", 0.7274, 0.9651, 0.2574], ["Hf", "1a", 0.7486, 0.7138, 0.4641], ["Hf", "1a", 0.7525, 0.2159, 0.9662], ["Hf", "1a", 0.7872, 0.5267, 0.7368], ["Hf", "1a", 0.9627, 0.2472, 0.709], ["O", "1a", 0.0088, 0.2332, 0.9636], ["O", "1a", 0.0318, 0.774, 0.5455], ["O", "1a", 0.4556, 0.7245, 0.9905], ["O", "1a", 0.4656, 0.5067, 0.2317], ["O", "1a", 0.5147, 0.043, 0.2674], ["O", "1a", 0.5388, 0.4933, 0.7712], ["O", "1a", 0.5467, 0.2777, 0.012], ["O", "1a", 0.9919, 0.7654, 0.0375], ["N", "1a", 0.0475, 0.538, 0.7741], ["N", "1a", 0.229, 0.9845, 0.9528], ["N", "1a", 0.2327, 0.2677, 0.7827], ["N", "1a", 0.2423, 0.2284, 0.2714], ["N", "1a", 0.2562, 0.0297, 0.4855], ["N", "1a", 0.2773, 0.5481, 0.5378], ["N", "1a", 0.277, 0.7249, 0.2557], ["N", "1a", 0.4877, 0.9578, 0.7306], ["N", "1a", 0.7237, 0.4488, 0.4601], ["N", "1a", 0.7255, 0.2746, 0.7409], ["N", "1a", 0.7387, 0.9641, 0.5113], ["N", "1a", 0.7629, 0.7714, 0.7281], ["N", "1a", 0.7716, 0.7326, 0.2219], ["N", "1a", 0.7752, 0.0127, 0.0477], ["N", "1a", 0.9544, 0.4648, 0.2275], ["N", "1a", 0.9684, 0.2264, 0.4557]], "relaxed_in": "r²SCAN", "starting_structure": "a calculated one from the Materials Project"}, "ground_state": {"method": "r²SCAN", "program": "dft", "energy_above_hull_meV_per_atom": 13, "magnetic_order": "none"}, "notes_on_the_results": {"notes": ["Without the coupling, neither edge is a threefold level that lies clear of the other bands, so no split-off energy is given.", "Spins at the valence edge: the band's two branches lie within 1 meV of each other. Near the zone-boundary point k = (0.5, 0.5, −0.5) they part by 2αk, with a linear coefficient α of 0.11 eV Å along [0 1 0] and next to nothing across it. The spins keep mostly to one axis, along [1 3 −2]. Their component along it makes up 98% of their squared length, with each direction of k weighted by its splitting squared. Rashba's pattern makes up 20% of the spins' squared length, with the same weights.", "Spins at the conduction edge: the band's two branches lie within 1 meV of each other. Near Γ they part by 2αk, with a linear coefficient α of 0.05 eV Å roughly along [1 0 2], under 0.05 roughly along [2 3 1], and next to nothing at right angles to both. The spins mix Rashba's pattern with Dresselhaus's. Their component along any one axis makes up at most 71% of their squared length, with each direction of k weighted by its splitting squared. Rashba's pattern makes up 34% of the spins' squared length, with the same weights.", "The remaining notes are on the crystal's structure and ground state.", "The crystal lies 13 meV per atom above another structure of this formula, one from the Materials Project in space group P1 too but with its atoms arranged differently."]}, "run_times": {"this_property": ["r²SCAN+SOC single point with band energies (40 atoms, 3×3×3 k-mesh, with a search for the band edges over many further k-points): 7.9 min on 16 vCPUs (Intel Xeon)."]}}